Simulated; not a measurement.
{"formula": "SnSe2", "space_group": "Fd-3m", "property": "infrared spectrum", "method": {"name": "r²SCAN+rVV10, from the harmonic vibrations at Γ and the Born charges, with the response to a field in r²SCAN", "program": "dft", "known_error": "In our tests of r²SCAN on 200 measured infrared and Raman lines of 41 crystals, half of the frequencies were within 1.6% and nine in ten within 7%, soft ones worst, but no intensity was compared with a measurement."}, "notes": ["By symmetry, the optical modes are A1g + Eg + 2T2g, seen in Raman spectra alone; 3T1u, seen in infrared spectra alone; and 2A2u + 2Eu + T1g + 2T2u, seen in neither.", "Only a few kinds of bond are examined in naming a mode's motion, so it may also stretch others.", "The lines are at their harmonic, transverse frequencies. Stability away from Γ wasn't calculated. Intensities are areas, averaged over directions and for a mole of the formula as it's written. A relative one has the largest as 100, and is null where symmetry forbids the line. Only the main shares of the kinetic energy are given.", "The values leave out spin–orbit coupling."], "caution": "The crystal's structure or ground state is in some doubt; see the notes after the results.", "structure": {"origin_choice": 2, "cell": {"a": 10.843}, "sites": [["Sn", "16c", 0, 0, 0], ["Se", "32e", 0.2501, 0.2501, 0.2501]], "relaxed_in": "r²SCAN+rVV10", "starting_structure": "a guess, made by putting other elements into another crystal's structure, and relaxing or resizing it with learned potentials"}, "values": {"infrared_active_lines": 3, "strongest_line_cm-1": 153, "its_intensity_km_per_mol": 560, "total_intensity_km_per_mol": 718, "highest_polar_longitudinal_frequency_cm-1": 245, "lines": [{"frequency_cm-1": 49, "symmetry": "T2u", "relative_intensity": null, "raman_active": false, "kinetic_energy": "Sn 58%, Se 42%"}, {"frequency_cm-1": 90, "symmetry": "Eu", "relative_intensity": null, "raman_active": false, "kinetic_energy": "Sn 76%, Se 24%"}, {"frequency_cm-1": 101, "symmetry": "T1g", "relative_intensity": null, "raman_active": false, "kinetic_energy": "Se 100%"}, {"frequency_cm-1": 101, "symmetry": "T1u", "relative_intensity": 13, "raman_active": false, "kinetic_energy": "Sn 50%, Se 50%"}, {"frequency_cm-1": 115, "symmetry": "Eg", "relative_intensity": null, "raman_active": true, "kinetic_energy": "Se 100%"}, {"frequency_cm-1": 144, "symmetry": "T2g", "relative_intensity": null, "raman_active": true, "kinetic_energy": "Se 100%"}, {"frequency_cm-1": 153, "symmetry": "T1u", "relative_intensity": 100, "raman_active": false, "kinetic_energy": "Se 58%, Sn 42%", "motion": "stretches Sn–Se"}, {"frequency_cm-1": 162, "symmetry": "T2u", "relative_intensity": null, "raman_active": false, "kinetic_energy": "Se 58%, Sn 42%", "motion": "stretches Sn–Se"}, {"frequency_cm-1": 168, "symmetry": "A2u", "relative_intensity": null, "raman_active": false, "kinetic_energy": "Se 69%, Sn 31%"}, {"frequency_cm-1": 180, "symmetry": "Eu", "relative_intensity": null, "raman_active": false, "kinetic_energy": "Se 76%, Sn 24%", "motion": "stretches Sn–Se"}, {"frequency_cm-1": 180, "symmetry": "T2g", "relative_intensity": null, "raman_active": true, "kinetic_energy": "Se 100%"}, {"frequency_cm-1": 191, "symmetry": "A1g", "relative_intensity": null, "raman_active": true, "kinetic_energy": "Se 100%"}, {"frequency_cm-1": 215, "symmetry": "A2u", "relative_intensity": null, "raman_active": false, "kinetic_energy": "Sn 69%, Se 31%", "motion": "stretches Sn–Se"}, {"frequency_cm-1": 237, "symmetry": "T1u", "relative_intensity": 15, "raman_active": false, "kinetic_energy": "Sn 65%, Se 35%", "motion": "stretches Sn–Se"}]}, "ground_state": {"method": "r²SCAN+rVV10", "program": "dft", "energy_above_hull_meV_per_atom": 6, "magnetic_order": "none"}, "notes_on_the_results": {"notes": ["The Born charges, as means over directions and each element's atoms, are 3.84 for Sn and −1.92 for Se. A line's dipole needn't follow from the mean Born charges, since their principal values run from 2.69 to 6.13 for Sn and from −2.27 to −1.22 for Se. A flat surface's strongest phonon polariton, at which the permittivity is −1, lies at 189 cm⁻¹.", "The remaining notes are on the crystal's structure and ground state.", "The crystal lies 6 meV per atom above another structure of this formula, a measured one (COD 1548807) in space group P-3m1.", "At its size, the gap in r²SCAN+rVV10 is typically 20 to 40% too narrow, by our tests, and can be under half the real one."]}, "run_times": {"this_property": ["r²SCAN+rVV10 finite-difference Γ-point phonons with their ground state (12 atoms, 5×5×5 k-mesh): 36 s on 16 vCPUs (AMD EPYC).", "r²SCAN DFPT permittivity and Born charges with their ground state (12 atoms, 5×5×5 k-mesh, further k-points of its own for the field's response): 27 s on 16 vCPUs (AMD EPYC).", "Together these used 17 vCPU-minutes."]}}